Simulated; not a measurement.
{"title": "Dissociative adsorption, on bare TiN(100): NH₃ dissociates at a bond to H", "sort": "dissociative adsorption", "process": "Steps of this sort occur in chemical vapour and atomic layer deposition. These molecules and this surface are one of many combinations that were calculated for comparison, and need not be a working process.", "equation": "NH₃ → NH₂* + H*", "notation": "A star marks what is bound to the surface.", "surface": "bare TiN(100)", "molecules": ["NH₃, ammonia"], "series": [{"series": "on several surfaces: NH₃ dissociates at a bond to H", "what_changes": "the surface", "here": "bare TiN(100)"}, {"series": "on bare TiN(100): HY dissociates at a bond to H", "what_changes": "the molecule HY", "here": "NH₃"}], "method": {"slab": "The slab was cut from the bulk crystal, with 4 atomic layers. The lowest 2 are held at the bulk's places. The cell has r²SCAN+rVV10's own lattice constants. For this record DFT relaxed all but the 52 held atoms of the slab's 104 (Ti₅₂N₅₂), in a periodic cell of 10.77 by 10.77 Å at 90° (1.16 nm²) that is 22.5 Å high.", "dft": "Plane-wave PAW DFT in our DFT code, with a cutoff of 510 eV (around which the plane waves fade out), a 3×3 mesh of k-points centred on Γ, Gaussian smearing of 0.2 eV and a dipole correction. Each gas is one molecule in a box, at the same cutoff. Structures were converged on r²SCAN+rVV10's own forces, to 0.03 eV/Å unless a doubt says otherwise, by our optimiser, in which a learned potential only chooses the next point. Each energy is then a single point with a search for lower electronic states, magnetic ones included. The values in rev-vdW-DF2 and RPBE are such single points on r²SCAN+rVV10's structures, and not those methods' own minima or saddles. RPBE has no dispersion term, so can put a state that dispersion binds, as it does a large adsorbed molecule, far too high.", "search": "Paths were searched with the potential PET-MAD (PET-MAD-S 1.6, learned from r²SCAN without spin), with D3(BJ) added. From 3 choices of reacting atoms it relaxed 189 poses with the bonds half made, tried to climb from 10 of them to saddles, and drove the bonds from 20 other starts, and found 8 paths, repeats included. The choices were of these sorts: with the molecule's H brought to an N atom bonded to five Ti, and its N to a Ti atom bonded to five N; over one Ti atom; with the molecule's H brought to a Ti atom bonded to five N, and its N to a Ti atom bonded to five N. A second learned potential made 121 further searches for saddles and relaxed 200 poses of the adsorbed gas. 2 of the lowest paths were then tried in DFT. The record gives one that runs downhill from the gas if there is one, and otherwise the lowest, preferring those without side reactions. Each saddle has a negative curvature in DFT, and was followed down on both sides. A lower path, or another reaction altogether, may exist. Any barrier between the gas and the path's start wasn't searched for in DFT.", "zero_point_terms": "They are harmonic, from the vibrations of 14 atoms at and around the reacting bonds, with all the others held. Each is for r²SCAN+rVV10's own states, and needn't suit a method whose value is between others.", "warnings": "The optimiser's points go through the program's interface for dynamics, which can warn of a trajectory's energy whenever the search jumps to an unrelated structure. A real change of electronic state at a given structure shows against its single point, and is then listed as a doubt."}, "known_errors": ["This sort of step missed our check against measurements. Against 10 barriers from the gas to the dissociation of H₂, CH₄ and NH₃ on elemental metals, derived from experiments, r²SCAN+rVV10 was off by 0.34 eV on average (55% of their mean size), and too low in 9. Of 24 differences over 0.3 eV between those cases, r²SCAN+rVV10 had the right sign in 24, and was off by 0.26 eV (35%) on average. Most of the references are for a rigid face, where ours relaxes. That of H₂ on Ru is on the way in from the gas, where ours is a later saddle. No precursor was checked.", "In 97 random steps of this kind, searched with one potential, a second search with twice the tries found a path more than 0.1 eV lower, or one with no barrier, in 16, where barriers averaged 0.9 eV. Three slower ones hadn't ended, and neither search can find a mechanism that wasn't among its routes.", "On our structures, mostly of non-metals, VASP's single points repeated 133 of r²SCAN+rVV10's barriers to 0.008 eV on average (1% of their mean size), and 159 reaction energies to 0.012 eV (1%). A finer k-mesh moved such values by under 0.01 eV on average (under 1%), and by 0.17 eV at most.", "Reactions weren't tested so.", "Energies are electronic ones, extrapolated to no smearing, with no zero-point, thermal or entropy terms and no spin–orbit coupling. They hold for this slab and coverage, and the slab's size wasn't varied for this case."], "doubts": ["Some of these results are doubtful; see the notes after them."], "reacting_bonds": {"site_and_mechanism": "with the molecule's H brought to an N atom bonded to five Ti, and its N to a Ti atom bonded to five N", "bonds_to_break": ["H106–N105"], "pairs_that_the_search_drew_together": ["H106–N100", "N105–Ti90"]}, "outcome": "One saddle was found on the path.", "values": [{"quantity": "barrier", "definition": "The energy of the saddle less that of the path's start.", "eV": {"r²SCAN+rVV10": 1.04, "rev-vdW-DF2": 1.07, "RPBE": 1.11}, "agreement": "The slab's 2 methods with dispersion span 0.03 eV, or 3% of r²SCAN+rVV10's value.", "zero_point_term_to_add_eV": {"r²SCAN+rVV10": -0.17}}, {"quantity": "saddle's energy from the gas", "definition": "The energy of the saddle less that of the reactants apart. It's negative where the saddle lies below the gas's level.", "eV": {"rev-vdW-DF2": 0.21, "RPBE": 0.74}, "zero_point_term_to_add_eV": {"r²SCAN+rVV10": -0.07}}, {"quantity": "reverse barrier", "definition": "The energy of the saddle less that of the path's end.", "eV": {"r²SCAN+rVV10": 0.08, "rev-vdW-DF2": 0.06, "RPBE": 0.08}, "agreement": "The slab's 2 methods with dispersion span 0.02 eV.", "zero_point_term_to_add_eV": {"r²SCAN+rVV10": -0.08}}, {"quantity": "adsorption energy", "definition": "The energy of the path's start less that of the reactants apart. It's negative where the gas binds, before it reacts. Only places near the reacting sites were searched.", "eV": {"r²SCAN+rVV10": -0.93, "rev-vdW-DF2": -0.86, "RPBE": -0.37}, "agreement": "The slab's 2 methods with dispersion agree on the sign, and span 0.07 eV, or 8% of r²SCAN+rVV10's value. RPBE, without dispersion, has the same sign as r²SCAN+rVV10.", "zero_point_term_to_add_eV": {"r²SCAN+rVV10": 0.09}}, {"quantity": "reaction energy", "definition": "The energy of the path's end less that of the reactants apart. It's negative where the step releases energy. The product is the minimum in which this path ends, and may not be the lowest.", "eV": {"r²SCAN+rVV10": 0.03, "rev-vdW-DF2": 0.15, "RPBE": 0.66}, "agreement": "The slab's 2 methods with dispersion agree on the sign, and span 0.12 eV.", "zero_point_term_to_add_eV": {"r²SCAN+rVV10": 0.01}}, {"quantity": "reaction energy to the lowest product found", "definition": "The same equation's energy, to the lowest product of a separate search over sites and conformers, which a learned potential proposed and DFT relaxed. No path to that product was calculated. This case's series take this value. Its route or site, before it relaxed: with the molecule's H brought to a Ti atom bonded to five N, and its N to a Ti atom bonded to five N. In it Ti82 is bonded to H106, N104, N103, N95, N94 and N69; Ti86 is bonded to N105, N93, N95, N99, N94 and N73; N105 is bonded to H107, H108 and Ti86; H106 is bonded to Ti82.", "eV": {"rev-vdW-DF2": -0.1, "RPBE": 0.32}}], "rate_constants": {"about": "log₁₀ of rates in s⁻¹ over one saddle at one site, by harmonic transition-state theory. Each takes its method's energies, and r²SCAN+rVV10's quantum vibrations of the atoms that the zero-point terms cover, with those under 50 cm⁻¹ raised to that. The spread is that of the methods with dispersion. It isn't the whole error, since tunnelling, other paths, anharmonic motion and the other atoms' entropy are left out. None is given where a barrier is too low for the theory, or from a molecule that the method binds by under 3kT. They haven't been checked against measurements, and aren't rates of growth or etching.", "tables": [{"of": "From the gas over the saddle. It's for a free site and an ideal gas at 1 Torr, and holds while adsorbed molecules mostly desorb again. None is given where they would mostly fill the site.", "rates": [{"celsius": 200, "log10_per_second": {"r²SCAN+rVV10": 1.9, "rev-vdW-DF2": 0.8, "RPBE": -4.9}, "spread_in_decades": 1.1}, {"celsius": 300, "log10_per_second": {"r²SCAN+rVV10": 2.0, "rev-vdW-DF2": 1.1, "RPBE": -3.6}, "spread_in_decades": 0.9}, {"celsius": 400, "log10_per_second": {"r²SCAN+rVV10": 2.0, "rev-vdW-DF2": 1.3, "RPBE": -2.7}, "spread_in_decades": 0.7}]}, {"of": "From the path's start over the saddle. The molecule can desorb instead, so this doesn't rank gases by how readily they react.", "rates": [{"celsius": 100, "log10_per_second": {"r²SCAN+rVV10": 0.1, "rev-vdW-DF2": -0.3, "RPBE": -0.9}, "spread_in_decades": 0.4}, {"celsius": 200, "log10_per_second": {"r²SCAN+rVV10": 2.5, "rev-vdW-DF2": 2.3, "RPBE": 1.8}, "spread_in_decades": 0.2}, {"celsius": 300, "log10_per_second": {"r²SCAN+rVV10": 4.2, "rev-vdW-DF2": 4.0, "RPBE": 3.6}, "spread_in_decades": 0.2}, {"celsius": 400, "log10_per_second": {"r²SCAN+rVV10": 5.3, "rev-vdW-DF2": 5.2, "RPBE": 4.8}, "spread_in_decades": 0.1}]}]}, "notes": ["rev-vdW-DF2's values are less sure, since the program warned of the path's start, the saddle and the path's end (density in vacuum).", "RPBE's values are less sure, since the program warned of the path's start, the saddle and the path's end (density in vacuum)."], "states": {"about": "All of these are r²SCAN+rVV10's, unless a key names another method. An atom's number is its place in the cell, and a bonded neighbour is any atom within about 1.3 times the sum of the covalent radii, which at a saddle can be a mere contact. Energies count from the surface before the step, with any arriving gas far away. An imaginary wavenumber is from DFT's curvature along a direction that the optimiser's model gave, so its size is a lower limit. Stiff vibrations are the harmonic ones above 1300 cm⁻¹, of the atoms around the reacting bonds alone. Where a molecule has no bound empty level, its LUMO is a state of its box. A d band's centre is taken from 10 eV below the Fermi level to 5 eV above. The dipole is the whole cell's, and is positive where its positive end is on top.", "in_order": [{"state": "the surface before the step", "is": "a minimum", "bonded_neighbours_Å": {"Ti90": "N77 2.00, N99 2.12, N100 2.12, N98 2.12, N103 2.12", "N100": "Ti87 2.12, Ti88 2.12, Ti91 2.12, Ti90 2.12, Ti65 2.16"}, "bader_charges_e": {"Ti90": 1.84, "N100": -1.78}, "work_function_eV": 2.79, "d_band_centres_from_the_fermi_level_eV": {"Ti90": 0.6}, "dipole_e_Å": -0.14}, {"state": "the arriving gas", "is": "a molecule of NH₃", "lengths_Å": {"H106–N105": 1.01}, "stiff_vibrations_per_cm": [1669, 1671, 3472, 3592, 3593], "bonded_neighbours_Å": {"N105": "H107 1.01, H106 1.01, H108 1.01", "H106": "N105 1.01"}, "bader_charges_e": {"N105": -1.05, "H106": 0.35}, "homo_lumo_gap_eV": {"r²SCAN+rVV10": 6.23}}, {"state": "the path's start", "is": "a minimum", "energy_eV": -0.93, "lengths_Å": {"H106–N105": 1.01, "H106–N100": 2.77, "N105–Ti90": 2.28}, "stiff_vibrations_per_cm": [1632, 1650, 3443, 3563, 3572], "bonded_neighbours_Å": {"Ti90": "N77 2.09, N98 2.12, N99 2.13, N103 2.13, N100 2.13, N105 2.28", "N100": "Ti88 2.11, Ti87 2.12, Ti91 2.12, Ti90 2.13, Ti65 2.15", "N105": "H107 1.01, H108 1.01, H106 1.01, Ti90 2.28", "H106": "N105 1.01"}, "bader_charges_e": {"Ti90": 1.9, "N100": -1.78, "N105": -1.11, "sum over the atoms from the gas": 0.04}, "work_function_eV": 2.24, "dipole_e_Å": 0.21}, {"state": "the saddle", "is": "a saddle", "lengths_Å": {"H106–N105": 1.47, "H106–N100": 1.19, "N105–Ti90": 2.11}, "imaginary_wavenumber_per_cm": 857, "stiff_vibrations_per_cm": [1419, 1541, 3488, 3588], "bonded_neighbours_Å": {"Ti90": "N98 1.99, N105 2.11, N99 2.12, N77 2.13, N103 2.13, N100 2.32, H106 2.12", "N100": "H106 1.19, Ti88 2.13, Ti87 2.18, Ti91 2.19, Ti65 2.21, Ti90 2.32", "N105": "H108 1.01, H107 1.01, Ti90 2.11", "H106": "N100 1.19, Ti90 2.12"}, "bader_charges_e": {"Ti90": 1.95, "N100": -1.78, "N105": -1.28, "H106": 0.47, "sum over the atoms from the gas": -0.12}, "work_function_eV": 2.79, "dipole_e_Å": -0.15}, {"state": "the path's end", "is": "a minimum", "energy_eV": 0.03, "lengths_Å": {"H106–N105": 1.96, "H106–N100": 1.05, "N105–Ti90": 2.01}, "stiff_vibrations_per_cm": [1519, 2945, 3495, 3593], "bonded_neighbours_Å": {"Ti90": "N98 1.99, N105 2.01, N99 2.12, N103 2.14, N77 2.21, N100 2.34", "N100": "H106 1.05, Ti88 2.15, Ti87 2.21, Ti91 2.22, Ti65 2.23, Ti90 2.34", "N105": "H107 1.01, H108 1.01, Ti90 2.01", "H106": "N100 1.05"}, "bader_charges_e": {"Ti90": 1.99, "N100": -1.73, "N105": -1.29, "H106": 0.41, "sum over the atoms from the gas": -0.19}, "work_function_eV": 2.84, "dipole_e_Å": -0.18}]}, "structures": {"about": "Positions in Å of the reacting groups and the atoms that hold them, with the vacuum along +z. The slab is periodic in its plane, so two bonded atoms may be printed a cell apart. The minima and saddles are r²SCAN+rVV10's.", "the path's start": "Ti65 5.39 5.37 10.24; N77 5.80 3.31 10.24; Ti87 3.31 4.98 12.23; Ti88 4.97 7.46 12.23; Ti90 5.80 3.31 12.33; Ti91 7.46 5.81 12.23; N98 6.22 1.23 12.39; N99 3.72 2.90 12.39; N100 5.38 5.40 12.39; N103 7.88 3.73 12.39; N105 5.79 3.35 14.61; H106 5.59 4.30 14.92; H107 5.08 2.74 14.99; H108 6.69 3.08 14.99", "the saddle": "Ti65 5.39 5.38 10.24; N77 5.80 3.31 10.27; Ti87 3.25 4.98 12.23; Ti88 4.96 7.53 12.24; Ti90 5.82 3.17 12.39; Ti91 7.51 5.82 12.23; N98 6.22 1.22 12.39; N99 3.72 2.90 12.38; N100 5.37 5.45 12.44; N103 7.88 3.73 12.38; N105 5.70 3.79 14.40; H106 5.47 4.93 13.51; H107 4.92 3.50 14.98; H108 6.54 3.83 14.98", "the path's end": "Ti65 5.39 5.37 10.23; N77 5.80 3.31 10.28; Ti87 3.22 4.97 12.23; Ti88 4.96 7.55 12.23; Ti90 5.82 3.16 12.48; Ti91 7.54 5.82 12.23; N98 6.22 1.22 12.36; N99 3.72 2.90 12.38; N100 5.37 5.46 12.45; N103 7.88 3.73 12.38; N105 5.76 3.49 14.46; H106 5.44 5.12 13.44; H107 4.98 3.20 15.04; H108 6.59 3.52 15.04"}, "notes_on_the_results": {"doubts": ["The program warned of the electronic state or energy of the lowest product (density in vacuum).", "The program warned of the lowest product in rev-vdW-DF2 (density in vacuum).", "The program warned of the lowest product in RPBE (density in vacuum).", "The program warned of the electronic state or energy of the path's start (density in vacuum).", "The program warned of the electronic state or energy of the saddle (density in vacuum).", "The program warned of the electronic state or energy of the path's end (density in vacuum)."]}, "run_times": ["search for the step's paths with the learned potential PET-MAD and D3(BJ) (108 atoms): 1,023 s on 16 vCPUs (AMD EPYC).", "first guesses at the step's saddles with the learned potential PET-MAD and D3(BJ) (108 atoms): 158 s on 16 vCPUs (Intel Xeon).", "searches for saddles and their ends with a learned potential, and not DFT, 3 runs (108 atoms): 16 to 41 s each on one shared H100.", "turning groups about their bonds, with no energies: 2 s on 4 vCPUs (AMD EPYC).", "relaxations with a learned potential, and not DFT, 2 runs (108 atoms): 15 to 44 s each on one shared H100.", "checks of the proposed structures with the learned potential PET-MAD and D3(BJ), 2 runs (108 atoms): 19 to 48 s each on 8 vCPUs (AMD EPYC, Intel Xeon).", "r²SCAN+rVV10 relaxation in our DFT code, with the learned potential PET-MAD choosing the steps, 5 runs (104 to 108 atoms): 119 to 330 s each on 16 vCPUs (AMD EPYC).", "r²SCAN+rVV10 single point in our DFT code, with a search for lower electronic states, 8 runs (104 to 108 atoms): 532 to 1,812 s each on 16 vCPUs (AMD EPYC, Intel Xeon).", "r²SCAN+rVV10 relaxation of a molecule in our DFT code, with the learned potential PET-MAD choosing the steps (4 atoms): 14 s on 8 vCPUs (AMD EPYC).", "r²SCAN+rVV10 single point of a molecule in our DFT code, with a search for lower electronic states (4 atoms): 14 s on 8 vCPUs (AMD EPYC).", "r²SCAN+rVV10 search for saddles and their ends in our DFT code, with the learned potential PET-MAD choosing the steps (108 atoms): 1,992 s on 16 vCPUs (AMD EPYC).", "search for the lowest product with the learned potential PET-MAD and D3(BJ) (108 atoms): 192 s on 16 vCPUs (AMD EPYC).", "rev-vdW-DF2 single point in our DFT code, with a search for lower electronic states, 2 runs (104 to 108 atoms): 473 to 488 s each on 16 vCPUs (AMD EPYC, Intel Xeon 6975P-C).", "RPBE single point in our DFT code, with a search for lower electronic states, 2 runs (104 to 108 atoms): 362 to 471 s each on 16 vCPUs (AMD EPYC, Intel Xeon).", "rev-vdW-DF2 single point of a molecule in our DFT code, with a search for lower electronic states (4 atoms): 11 s on 8 vCPUs (AMD EPYC).", "RPBE single point of a molecule in our DFT code, with a search for lower electronic states (4 atoms): 7 s on 8 vCPUs (AMD EPYC).", "rev-vdW-DF2 single points on 3 structures in our DFT code, with a search for lower electronic states (108 atoms): 1,006 s on 16 vCPUs (AMD EPYC).", "RPBE single points on 3 structures in our DFT code, with a search for lower electronic states (108 atoms): 3,091 s on 16 vCPUs (Intel Xeon).", "r²SCAN+rVV10 force constants by finite differences in our DFT code, 4 runs (104 to 108 atoms): 1,981 to 9,992 s each on 16 vCPUs (AMD EPYC, Intel Xeon).", "r²SCAN+rVV10 force constants by finite differences in our DFT code (4 atoms): 47 s on 8 vCPUs (AMD EPYC)."]}